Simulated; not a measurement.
{"formula": "NiPt8", "space_group": "I4/mmm", "property": "electric field gradients and quadrupole couplings", "method": {"name": "r²SCAN", "program": "dft", "known_error": "In our tests on 74 crystals, none a known magnet or with a U, 83 quadrupole couplings lay typically 10% from the measured ones, but small ones can be far off, and in four salts with nearly degenerate d orbitals Fe's Mössbauer splittings were mostly 1.6 to 3 times too large."}, "notes": ["Spin–orbit coupling is left out, which can move the gradients at and beside Pt. In our tests it moved some heavy elements' by next to nothing, and Bi's in Bi₂Se₃ by over half.", "The gradients are those of the magnetic state, whose order, uneven filling of the orbitals or slight distortion can give a site a gradient or an asymmetry that the structure's symmetry forbids.", "The remaining notes are on the crystal's structure and ground state.", "Another structure of this formula, one from OQMD in space group I4/mmm too but with its atoms arranged differently, lies 29 meV per atom below the crystal.", "r²SCAN can give a metal moments that are too large, or that the real one lacks, and can choose the wrong order."], "caution": "Some of these results are doubtful; see the notes after them.", "values": {"sites": null}, "structure": {"cell": {"a": 10.021, "c": 2.707}, "sites": [["Ni", "2a", 0, 0, 0], ["Pt", "8h", 0.3407, 0.3407, 0], ["Pt", "8i", 0.3313, 0, 0]], "relaxed_in": "r²SCAN", "starting_structure": "a calculated one from the Alexandria database"}, "ground_state": {"method": "r²SCAN", "program": "dft", "energy_above_hull_meV_per_atom": 30, "magnetic_order": "antiferromagnetic"}, "notes_on_the_results": {"notes": ["The gradients are for atoms at rest. Vzz is the tensor's principal value of largest size, in 10²¹ V/m², and η its asymmetry. A site's number counts its element's sites in the structure's order. None is given as a value, since a gradient at Pt didn't settle.", "At Pt1, Vzz = +1.47 to +3.75 at right angles to c and η = 0.47. A coarser mesh of k-points changes it by 15%.", "The gradient at Pt2 didn't settle, since its Vzz of about +0.81 changes by 0.22 on a coarser mesh of k-points.", "By Löwdin's projections, Pt1's d orbitals hold 8.99 electrons, and dxy + dx²−y² − (dxz + dyz)/2 − dz² is −0.22, with z along the axis of Vzz. These counts move charge from anions to cations, so they compare only between sites with like neighbours, and to about 0.03 electron. A positive imbalance makes Vzz more positive, but uneven p orbitals, which aren't counted, often outweigh it.", "Vzz at other sites: Ni +2.12.", "At another element's site that isn't called unsure, a coarser mesh of k-points may change the gradient by up to a quarter, or by 0.04 × 10²¹ V/m² where it is small.", "The remaining notes are on the crystal's structure and ground state.", "In its magnetic order, a distortion shifts atoms by up to 0.02 Å, which is averaged out in the structure that is given."]}, "run_times": {"this_property": ["r²SCAN single point with electric field gradients, 2 runs (18 atoms, spin-polarised, 800 eV cutoff): 3.5 min (324 k-points) and 16 min (768 k-points) on 16 vCPUs (AMD EPYC).", "r²SCAN single point (18 atoms, 324 k-points, spin-polarised): 64 s on 16 vCPUs (AMD EPYC).", "Together these used 5.4 vCPU-hours."]}}